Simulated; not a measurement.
{"formula": "K5ThF9", "space_group": "Cmc2_1", "property": "large polarons", "method": {"name": "r²SCAN, by Fröhlich's model and Feynman's solution of it, from the band masses, the Born charges and the vibrations at Γ", "program": "dft", "known_error": "In our tests on six simple semiconductors and halides, the electrons' coupling lay within 20% of the value that follows from measurements in five (listed by Devreese, arXiv:cond-mat/0004497) and was half of it in CuCl (whose measured phonon we took from memory), and holes, edges of d or f bands and compounds of Pb, Bi or Po weren't tested."}, "notes": ["Spin–orbit coupling is left out. Where an edge is made of the levels of Th, other than s levels, it can change that carrier's mass severalfold, and the other values change with the mass.", "Masses are in electron masses, at the polar phonons' energy from each band edge, and α is the Fröhlich coupling. The model leaves out short-range forces, which can trap a carrier whatever its α.", "Here k is in the reciprocal vectors of the cell that is given.", "The remaining notes are on the crystal's structure and ground state.", "The gap of a halide in r²SCAN is typically 25 to 35% too narrow, by our tests."], "values": {"electron_frohlich_coupling": 5.55, "electron_polaron_binding_meV": null, "electron_polaron_mass_m_e": null, "hole_frohlich_coupling": null, "hole_polaron_binding_meV": null, "hole_polaron_mass_m_e": null, "mean_longitudinal_polar_phonon_meV": 36}, "structure": {"cell": {"a": 7.865, "b": 12.745, "c": 10.553}, "sites": [["K", "4a", 0, 0.0779, 0], ["K", "8b", 0.2406, 0.1398, 0.3432], ["K", "8b", 0.2487, 0.3979, 0.1895], ["Th", "4a", 0, 0.338, 0.5421], ["F", "4a", 0, 0.0204, 0.2503], ["F", "4a", 0, 0.1495, 0.5143], ["F", "4a", 0, 0.2503, 0.7439], ["F", "4a", 0, 0.3021, 0.3279], ["F", "4a", 0, 0.4576, 0.7064], ["F", "8b", 0.1833, 0.4713, 0.4739], ["F", "8b", 0.2246, 0.2222, 0.0609]], "relaxed_in": "r²SCAN", "starting_structure": "a measured one from the Crystallography Open Database"}, "ground_state": {"method": "r²SCAN", "program": "dft", "energy_above_hull_meV_per_atom": 3, "magnetic_order": "none"}, "notes_on_the_results": {"notes": ["ε∞ is 2.06 and ε₀ is 8.03, and 1/ε∞ − 1/ε₀, as a mean over directions, is 0.355. The longitudinal polar modes that screen most lie between 16 and 52 meV. One mean stands for them only roughly.", "Electrons, at Γ: the conductivity mass is 0.60, and α uses ⟨√m⟩² = 0.60. Summed over the polar modes, α is 5.55, and with a mean phonon of 36 meV the length √(ħ/2mω) is 13.3 Å. The polaron is bound by 221 meV, and its mass is 3.2. The polaron's binding and mass count as no value, since so strongly coupled a carrier may well trap itself and hop, which a large polaron's model doesn't describe.", "Holes, at the zone-boundary point k = (0, 1, 0): their bands are flat in some direction, so they have no mass, and the model doesn't apply."]}, "run_times": {"this_property": ["r²SCAN DFPT Γ-point phonons, permittivity and Born charges with their ground state (30 atoms, 3×3×3 k-mesh, further k-points of its own for the field's response): 7 s on one H100 GPU.", "r²SCAN single point with band energies, 2 runs (30 atoms, 3×3×3 k-mesh, bands at 56 k-points): 15 to 41 s each on 16 vCPUs.", "Together these used 15 vCPU-minutes and 7 s of an H100."]}}